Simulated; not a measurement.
{"formula": "C26H14Cl2N2O4", "space_group": "P-1", "property": "effective masses", "method": {"name": "r²SCAN+rVV10 without spin–orbit coupling or phonons, as the bare bands' conductivity masses, averaged over each edge's carriers at 300 K", "program": "The DFT code and BoltzTraP2 26.3.1"}, "notes": ["A carrier's mass is the harmonic mean over directions.", "The distance to the next band is the least at one k-point, among the states within 0.1 eV of the edge.", "Values are capped at 50 mₑ. A heavier mass is only rough, and the interpolation's noise can make it far too light.", "Coordinates of k are in the reciprocal axes of the conventional cell."], "caution": "Some of these results are doubtful; see the notes after them.", "structure": {"cell": {"a": 6.956, "b": 8.623, "c": 8.666, "alpha": 98.02, "beta": 99.34, "gamma": 95.45}, "sites": [["C", "2i", 0.0038, 0.3819, 0.3623], ["C", "2i", 0.0932, 0.3605, 0.5148], ["C", "2i", 0.0996, 0.4691, 0.652], ["C", "2i", 0.1369, 0.7816, 0.1074], ["C", "2i", 0.1805, 0.8462, 0.265], ["C", "2i", 0.2984, 0.7703, 0.3717], ["C", "2i", 0.3223, 0.5741, 0.1525], ["C", "2i", 0.3545, 0.0669, 0.9089], ["C", "2i", 0.3462, 0.8318, 0.5342], ["C", "2i", 0.3707, 0.6314, 0.3114], ["C", "2i", 0.3894, 0.8837, 0.6745], ["C", "2i", 0.4095, 0.1227, 0.0689], ["C", "2i", 0.4437, 0.9425, 0.8375], ["H", "2i", 0.0478, 0.832, 0.0177], ["H", "2i", 0.1249, 0.9546, 0.3057], ["H", "2i", 0.173, 0.5979, 0.9339], ["H", "2i", 0.2443, 0.1193, 0.8366], ["H", "2i", 0.3361, 0.2144, 0.1256], ["H", "2i", 0.3736, 0.4692, 0.0976], ["H", "2i", 0.4653, 0.5711, 0.3883], ["O", "2i", 0.0016, 0.2903, 0.2382], ["O", "2i", 0.1813, 0.4534, 0.7879], ["N", "2i", 0.2075, 0.6488, 0.0549], ["Cl", "2i", 0.1921, 0.1857, 0.5335]], "relaxed_in": "r²SCAN+rVV10", "starting_structure": "a measured one from the Crystallography Open Database"}, "values": {"electron_mass_mₑ": 1.7, "electron_masses_by_direction_mₑ": {"at 19° from the normal to the ab plane": 0.62, "at 15° from [11−1]": 5.4, "at 13° from [1−10]": "over 50"}, "electron_density_of_states_mass_mₑ": 5.1, "effective_density_of_conduction_states_at_300_K_per_cm3": 2.9e+20, "conduction_bottom_at": "zone-boundary point k = (0.5, 0, 0)", "distance_to_the_next_conduction_band_eV": 0.49, "hole_mass_mₑ": 3.3, "hole_masses_by_direction_mₑ": {"at 4° from the normal to the ac plane": 1.7, "at 5° from the normal to the bc plane": 4.8, "at 4° from c": 8.6}, "hole_density_of_states_mass_mₑ": 3.4, "effective_density_of_valence_states_at_300_K_per_cm3": 1.6e+20, "valence_top_at": "zone-boundary point k = (0.5, −0.5, 0)", "distance_to_the_next_valence_band_eV": 0.79}, "ground_state": {"method": "r²SCAN+rVV10", "program": "dft", "energy_above_hull_meV_per_atom": 372, "magnetic_order": "none"}, "notes_on_the_results": {"notes": ["Electrons, whose edge lies at the zone-boundary point k = (0.5, 0, 0): 0.62 mₑ at 19° from the normal to the ab plane, 5.40 at 15° from [11−1] and 400 at 13° from [1−10], with a harmonic mean of 1.66. Their density-of-states mass, with all bands and valleys, is 5.11 mₑ. At the edge's own wavevector, the next band lies 0.74 eV higher. Among the states within 0.1 eV of the edge, that vertical distance falls to about 0.49 eV.", "The remaining notes are on the crystal's structure and ground state.", "Its volume ends 6% smaller and its cell's a ends 9% shorter than in the measured structure from which it began. The calculation leaves out thermal and zero-point expansion.", "In our tests on crystals of molecules, so narrow a gap in r²SCAN+rVV10 was typically 25 to 40% narrower than HSE06's, which may itself be too narrow."], "on_the_method": {"known_error": "We have no test on crystals of molecules or on bands as narrow as its holes', whose masses depend strongly on the functional, and whose real carriers often hop as small polarons."}}, "run_times": {"this_property": ["r²SCAN+rVV10 single point with band energies, 6 runs (48 atoms, 24 k-points): from 7 s (bands at 1 k-point) to 37 s (bands at 320 k-points) on 16 vCPUs (AMD EPYC), summing to 2.6 min.", "BoltzTraP2, band interpolation and Boltzmann transport (48 atoms, 2 bands, 581 irreducible k-points): 6 s on 4 vCPUs (AMD EPYC).", "Together these used 42 vCPU-minutes."]}}